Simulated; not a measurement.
{"formula": "AgHfGeO5", "space_group": "C2/c", "property": "refractive index and optical absorption", "method": {"name": "r²SCAN by independent particles, moved to HSE06's gap, without excitons, local fields, phonons or spin–orbit coupling", "program": "dft", "known_error": "We have no test on magnets, and in our tests on 54 other crystals with direct gaps over 1.2 eV, it missed the refractive index measured below the gap by 3% on average."}, "notes": ["The onsets share the error of HSE06's gap. We have no test on such magnets, and in our tests on 44 magnetic insulators of 3d metals HSE06 missed the measured gap by 0.7 eV on average.", "The remaining notes are on the crystal's structure and ground state.", "r²SCAN can choose the wrong magnetic order, or give one to a crystal that really has none."], "caution": "Some of these results are doubtful; see the notes after them.", "values": {"refractive_index_at_long_wavelengths": 2.13, "electronic_permittivity": 4.53, "refractive_index_at_589_nm": 2.51, "refractive_index_at_589_nm_by_polarisation": {"at 4° from c": 2.2, "at 33° from a": 2.6, "at 27° from b": 2.69}, "birefringence_at_long_wavelengths": 0.265, "birefringence_at_589_nm": 0.49, "abbe_number": null, "onset_of_direct_absorption_at_1_per_μm_eV": 2.24, "onset_above_band_gap_eV": 0.12, "onset_of_direct_absorption_at_10_per_μm_eV": 2.26, "direct_absorption_at_589_nm_per_μm": 0, "efficiency_of_an_ideal_solar_cell_0.5_μm_thick_by_direct_absorption_percent": 13.5}, "structure": {"cell": {"a": 6.477, "b": 9.158, "c": 7.646, "beta": 113.1}, "sites": [["Ag", "4e", 0, 0.3193, 0.25], ["Hf", "4a", 0, 0, 0], ["Ge", "4e", 0, 0.6877, 0.25], ["O", "4e", 0, 0.0873, 0.25], ["O", "8f", 0.1389, 0.1931, 0.6484], ["O", "8f", 0.1788, 0.4238, 0.9279]], "relaxed_in": "r²SCAN", "starting_structure": "a calculated one from the Alexandria database"}, "ground_state": {"method": "r²SCAN", "program": "dft", "energy_above_hull_meV_per_atom": 91, "magnetic_order": "antiferromagnetic"}, "notes_on_the_results": {"notes": ["Every transition is moved up by 1.30 eV, which makes the least direct gap 2.24 eV, as in HSE06. The band gap in HSE06 is 2.12 eV, and without phonons nothing is absorbed between the two.", "The transition across r²SCAN's least direct gap is weak: its Kane energy 2|p|²/m is 0.03 eV, as a mean over polarisations. No transition at that point up to 3.0 eV higher has a mean Kane energy of 1 eV. But absorption is strong just above that gap, so the transition across the least direct gap doesn't describe the edge.", "Up to 9 eV, the mean ε₂, smoothed by 0.1 eV, has peaks of 3.1 at 2.3 eV and 3.1 at 3.2 eV.", "The mean index doesn't rise from 656 nm to 486, where it is 2.33 and 2.13, so it has no Abbe number.", "Sunlight (AM1.5G) offers 12.0 mA/cm² above the band gap of 2.12 eV, of which a film 500 nm thick on a mirror, with no reflection at its front, absorbs 8.1 by direct transitions. With only the radiative loss of a perfect absorber with that gap, a film's efficiency would be 13.5%. That is as uncertain as the absorption near the edge.", "The shift exceeds the gap that it corrects, so the strength of the absorption near the edge is uncertain. Where that absorption is strong, the index is uncertain too, even at long wavelengths. In a magnet one shift for all transitions is crude, and those within an ion's own shell, which colour many such crystals, are missing.", "The remaining notes are on the crystal's structure and ground state.", "Without a U, the gap in r²SCAN of a compound with moments on an open d shell can be several times too narrow."]}, "run_times": {"this_property": ["HSE06 single point with band energies (32 atoms, 24 k-points, bands at 8 k-points, spin-polarised): 93 s on 32 vCPUs (AMD EPYC).", "r²SCAN single point with independent-particle optics (32 atoms, 96 k-points, 290 bands, k·p interpolation between the k-points, spin-polarised): 2.7 min on 16 vCPUs (AMD EPYC).", "r²SCAN single point with independent-particle optics (32 atoms, 96 k-points, 1 k-point for the optics, 61 empty bands, spin-polarised): 2.1 min on 16 vCPUs (AMD EPYC).", "Together these used 2.1 vCPU-hours."]}}